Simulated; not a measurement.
{"formula": "Al10Si2O19", "space_group": "Pm", "property": "quasiparticle band gap", "method": {"name": "G₀W₀ from r²SCAN, without phonons or spin–orbit coupling", "program": "dft", "known_error": "In our tests on 11 crystals to which it gave over 7 eV, G₀W₀ from r²SCAN missed the measured band gap by 0.45 eV on average and by up to 0.9, and was too wide in all five oxides and too narrow in three of four fluorides."}, "notes": ["Excitons absorb light below this gap: by some tens of meV in a covalent semiconductor, by up to several tenths of an eV in an oxide, and by 1 to 4 eV where molecular ions or separate groups, such as NO₂⁻ or VO₄³⁻, hold them.", "The DFT code gives the quasiparticle levels, and our own scripts extrapolate them in plane waves and k-points and interpolate them onto a denser mesh of k-points.", "Coordinates of k are in the reciprocal axes of the conventional cell."], "caution": "Some of these results are doubtful; see the notes after them.", "values": {"band_gap_eV": 7.56, "gap_type": "direct, or nearly so", "valence_top_at": "Γ", "conduction_bottom_at": "Γ", "least_direct_gap_eV": 7.56, "numerical_error_eV": 0.09, "quasiparticle_weight_at_valence_top": 0.81, "quasiparticle_weight_at_conduction_bottom": 0.86, "gap_between_the_same_states_in_r²SCAN_eV": 4.69, "gap_between_the_same_states_with_bare_exchange_eV": 14.6}, "structure": {"cell": {"a": 7.446, "b": 2.896, "c": 16.071, "beta": 90.77}, "sites": [["Al", "1a", 0, 0, 0], ["Al", "1a", 0.0021, 0, 0.4744], ["Al", "1a", 0.0975, 0, 0.2963], ["Al", "1a", 0.1961, 0, 0.7312], ["Al", "1a", 0.5888, 0, 0.0204], ["Al", "1a", 0.6997, 0, 0.3159], ["Al", "1b", 0.3169, 0.5, 0.8974], ["Al", "1b", 0.3697, 0.5, 0.4115], ["Al", "1b", 0.8456, 0.5, 0.1585], ["Al", "1b", 0.8623, 0.5, 0.6374], ["Si", "1a", 0.4932, 0, 0.5828], ["Si", "1a", 0.693, 0, 0.8464], ["O", "1a", 0.1811, 0, 0.9324], ["O", "1a", 0.2323, 0, 0.4566], ["O", "1a", 0.347, 0, 0.6514], ["O", "1a", 0.4783, 0, 0.858], ["O", "1a", 0.5186, 0, 0.3842], ["O", "1a", 0.6947, 0, 0.6243], ["O", "1a", 0.7127, 0, 0.1102], ["O", "1a", 0.78, 0, 0.9413], ["O", "1a", 0.9135, 0, 0.3719], ["O", "1a", 0.986, 0, 0.6801], ["O", "1a", 0.9796, 0, 0.2033], ["O", "1b", 0.213, 0.5, 0.7909], ["O", "1b", 0.2241, 0.5, 0.3146], ["O", "1b", 0.469, 0.5, 0.9965], ["O", "1b", 0.4888, 0.5, 0.5296], ["O", "1b", 0.6991, 0.5, 0.2562], ["O", "1b", 0.7496, 0.5, 0.8023], ["O", "1b", 0.9376, 0.5, 0.5295], ["O", "1b", 0.9916, 0.5, 0.0575]], "relaxed_in": "r²SCAN", "starting_structure": "a calculated one from the Materials Project"}, "ground_state": {"method": "r²SCAN", "program": "dft", "energy_above_hull_meV_per_atom": 75, "band_gap_eV": 4.68, "magnetic_order": "none"}, "notes_on_the_results": {"notes": ["Those differ slightly, which adds to the error of any difference between the runs, and can by itself fail a check.", "Other k-points, in another valley or along a flat band, lie so near an edge in energy that whether the gap is direct is too close to tell. Taken at face value, the valence band is about as high at the zone-boundary point k = (0.5, 0, 0) as at Γ.", "On 21 k-points, with the screening and the empty bands cut off at 100 eV, G₀W₀'s gap is an unconverged 7.01 eV. Extrapolating the mesh, from 10 and 21 points, changes that by 0.00 eV. Extrapolating the basis, by runs with harder PAW files and cutoffs of up to 260 eV on a coarser mesh, and by a remainder that is fitted to higher cutoffs in small cells, changes it by +0.55 eV. The numerical error is about ±0.09 eV, mostly from the basis.", "Leaving out phonons usually makes so wide a gap wider than the real one, but G₀W₀ itself can fall short here, and the two errors then partly cancel: against measured gaps with the phonons' narrowing removed, G₀W₀ from r²SCAN was 0.3 eV too narrow in MgO and 0.9 in LiF.", "The remaining notes are on the crystal's structure and ground state.", "Learned potentials relaxed some other structures of this formula and put them higher, and DFT didn't calculate them, so one may still be lower."]}, "run_times": {"this_property": ["G₀W₀@r²SCAN quasiparticle energies with their ground state, 2 runs (31 atoms, 863 bands, 100 eV screening cutoff): 68 s (21 k-points) and 92 s (10 k-points) on 16 vCPUs (Intel Xeon).", "G₀W₀@r²SCAN quasiparticle energies with their ground state (31 atoms, 4 k-points, 863 bands, 100 eV screening cutoff): 75 s on 4 vCPUs (Intel Xeon).", "G₀W₀@r²SCAN quasiparticle energies with their ground state (31 atoms, 4 k-points, 963 bands, 105 eV screening cutoff): 15 min on 4 vCPUs (Intel Xeon).", "G₀W₀@r²SCAN quasiparticle energies with their ground state (31 atoms, 4 k-points, 1,784 bands, 165 eV screening cutoff): 15 min on 16 vCPUs (Intel Xeon).", "G₀W₀@r²SCAN quasiparticle energies with their ground state (31 atoms, 4 k-points, 3,415 bands, 260 eV screening cutoff): 29 min on 60 vCPUs (Intel Xeon).", "r²SCAN single point with band energies (31 atoms, 30 k-points, bands at 12 k-points): 10 s on 16 vCPUs (Intel Xeon).", "Together these used 35 vCPU-hours."]}}